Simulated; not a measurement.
{"formula": "Pt2Ga2O7", "space_group": "Fd-3m", "property": "band gap under pressure", "method": {"name": "r²SCAN, from cells of slightly less and more volume with the shape and atoms relaxed, at 0 K", "program": "dft", "known_error": "In our tests of r²SCAN on nine mostly stiff crystals without moments, the gap's dE/d ln V was on average 1.0 eV from the measured one and its dE/dP 7 meV per GPa, though a soft crystal's error per GPa can be many times that."}, "notes": ["The slopes leave out spin–orbit coupling, which can change them.", "The remaining notes are on the crystal's structure and ground state.", "In our tests on compounds of Rh, Ir, Pd, Pt or Au with oxygen or a halogen, the gap in r²SCAN was typically 30 to 50% narrower than HSE06's, which may itself be too wide."], "caution": "Some of these results are doubtful; see the notes after them.", "structure": {"origin_choice": 2, "cell": {"a": 9.664}, "sites": [["Pt", "16c", 0, 0, 0], ["Ga", "16d", 0.5, 0.5, 0.5], ["O", "8b", 0.375, 0.375, 0.375], ["O", "48f", 0.3523, 0.125, 0.125]], "relaxed_in": "r²SCAN", "starting_structure": "a calculated one from the Alexandria database"}, "values": {"gap_slope_with_pressure_meV_per_GPa": null, "gap_slope_with_log_volume_eV": null, "least_direct_gap_slope_with_log_volume_eV": null, "hydrostatic_bulk_modulus_GPa": 225}, "ground_state": {"method": "r²SCAN", "program": "dft", "energy_above_hull_meV_per_atom": 107, "band_gap_eV": 3.17, "band_gap_with_spin_orbit_eV": 3.16, "magnetic_order": "none"}, "notes_on_the_results": {"notes": ["With 2% less and more volume (steps of 0.02 in ln V), and the shape and atoms relaxed, the pressure changes by +4.72 and −4.29 GPa, which is a bulk modulus of 225 GPa.", "The r²SCAN gap changes by +73 meV when squeezed and by −148 meV when stretched. Those make no single slope. The squeezed side alone gives a dE/d ln V of −3.63 eV and the stretched side −7.42, and neither counts as a result.", "The least direct gap changes by +75 meV when squeezed and by −224 meV when stretched. Those make no single slope. The squeezed side alone gives a dE/d ln V of −3.77 eV and the stretched side −11.19, and neither counts as a result."]}, "run_times": {"this_property": ["r²SCAN relaxation in a fixed cell, 3 runs (22 atoms, 6×6×6 k-mesh): from 6 s (1 step) to 10 s (3 steps) on 16 vCPUs (AMD EPYC), summing to 24 s.", "r²SCAN single point with band energies, 3 runs (22 atoms, 4×4×4 k-mesh, bands at 22 k-points): 11 to 12 s each on 4 vCPUs (AMD EPYC), summing to 34 s.", "Together these used 8.7 vCPU-minutes."]}}